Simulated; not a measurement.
{"formula": "CaBi2", "space_group": "Cmcm", "property": "electric field gradients and quadrupole couplings", "method": {"name": "r²SCAN+rVV10", "program": "dft", "known_error": "In our tests on 74 crystals, 83 quadrupole couplings of various elements lay typically 10% from the measured ones, and within 25% four times in five, though small ones can be far off."}, "notes": ["The gradients are for atoms at rest. Vzz is the tensor's principal value of largest size. A coupling is the size of eQVzz/h, for the isotope's tabulated quadrupole moment Q (Stone, IAEA, INDC(NDS)-0833, 2021, and for Bi arXiv:2503.19488). A site's number counts its element's sites in the structure's order. The gradients are calculated with harder PAW data than usual, which can change the gradients at elements other than Bi by about a tenth.", "Spin–orbit coupling is left out, which can move the gradients at and beside Bi. In our tests it moved some heavy elements' by next to nothing, and Bi's in Bi₂Se₃ by over half."], "caution": "Some of these results are doubtful; see the notes after them.", "values": {"sites": {"Ca": {"Vzz_1e21_V_per_m2": 0.39, "asymmetry": 0.27, "isotope": "43Ca", "quadrupole_coupling_size_MHz": 0.384, "highest_NQR_line_MHz": 0.082}, "Bi1": {"Vzz_1e21_V_per_m2": -82.3, "asymmetry": 0.5, "Vzz_axis": "along a", "isotope": "209Bi", "quadrupole_coupling_size_MHz": 840, "highest_NQR_line_MHz": 137}, "Bi2": {"Vzz_1e21_V_per_m2": -62.5, "asymmetry": 0.09, "Vzz_axis": "along b", "isotope": "209Bi", "quadrupole_coupling_size_MHz": 638, "highest_NQR_line_MHz": 106}}}, "structure": {"cell": {"a": 4.733, "b": 17.195, "c": 4.504}, "sites": [["Ca", "4c", 0, 0.1003, 0.25], ["Bi", "4c", 0, 0.4359, 0.25], ["Bi", "4c", 0, 0.7418, 0.25]], "relaxed_in": "r²SCAN+rVV10", "starting_structure": "a measured one from the Crystallography Open Database"}, "ground_state": {"method": "r²SCAN+rVV10", "program": "dft", "energy_above_hull_meV_per_atom": 0, "magnetic_order": "none"}, "notes_on_the_results": {"notes": ["By Löwdin's projections, Bi1's p orbital along the axis of Vzz holds 1.45 electrons, and the two across it 1.03 each on average; Bi2's p orbital along the axis of Vzz holds 1.35 electrons, and the two across it 1.02 each on average. These counts move charge from anions to cations, so they compare only between sites with like neighbours, and to about 0.03 electron. They can explain a change of tens of percent in a gradient, but no smaller one.", "At Ca, a coarser mesh of k-points may change the gradient by up to a quarter, or by 0.04 × 10²¹ V/m² where it is small.", "The remaining notes are on the crystal's structure and ground state.", "Learned potentials relaxed some other structures of this formula and put them higher, and DFT didn't calculate them, so one may still be lower."]}, "run_times": {"this_property": ["r²SCAN+rVV10 single point with electric field gradients, 2 runs (6 atoms, 800 eV cutoff): 22 s (1,050 k-points) and 23 s (2,160 k-points) on 16 vCPUs (AMD EPYC).", "r²SCAN+rVV10 single point (6 atoms, 512 k-points): 15 s on 4 vCPUs (AMD EPYC).", "Together these used 13 vCPU-minutes."]}}